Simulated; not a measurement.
{"property": "capture of carriers at a defect's level", "host": "anatase TiO₂", "formula": "TiO2", "space_group": "I4_1/amd", "defect": "a vacancy of Ti", "symbol": "v_Ti", "level": "(-3/-4)", "series": ["Capture at the levels of v_Ti in anatase TiO₂", "Capture at the (-3/-4) level of v_Ti in anatase TiO₂, alone and with a neighbouring defect", "Capture at the (-3/-4) level of defects on a site of Ti in anatase TiO₂", "Capture at the (-3/-4) level of a vacancy on a cation's site, in several hosts"], "method": "Every value is calculated by DFT, and not measured, in our plane-wave PAW DFT code. Each is under its method's name: the screened hybrid HSE06; DD-r²SCAN, which is r²SCAN with a share of 1/ε∞ = 0.166 of unscreened exact exchange; the middle-range hybrid HISS; or plain r²SCAN, whose gap is too narrow. The cell has 162 sites, on r²SCAN's lattice, with one mean-value k-point and smooth cutoffs centred on 510 eV (HSE06 and HISS) and 540 eV (DD-r²SCAN and r²SCAN). Each charge's start came from a search of many sites, shapes and spins in r²SCAN and HSE06, on an earlier build. HSE06 relaxed those starts. To find two states that a downhill path joins, one charge's structure is then given the other charge and relaxed. Each method relaxed both states at those spins, and followed each along the line through the minima, with closed shells kept unpolarised. Lower electronic states were searched for at both minima's structures, and not at the other points. The points take a looser SCF tolerance than the default, which moved a test's energy by under 0.2 meV. Where the carrier leaves its orbital on the defect, the difference of the two curves is extended as a straight line. Levels have Kumagai and Oba's correction (Phys. Rev. B 89, 195205), and count from that method's own band edges. The ions beyond the cell are added, as a second vibration that a point charge displaces, to the relaxation energies, Huang–Rhys factors, light, barriers and cross-sections. Cross-sections follow Alkauskas, Yan and Van de Walle (Phys. Rev. B 90, 075202), on each method's anharmonic curves. All take HSE06's electron–phonon coupling with the bands within 26 meV of the edge, uncorrected for the cell's charge, and a point charge's Sommerfeld factor at HSE06's harmonic mean mass. That analysis is by our own code. There is no spin–orbit coupling, dispersion term, vibrational entropy or narrowing of the gap by vibrations.", "lab_check": {"result": "This kind missed most of the marks that were set before it was compared with measurements. Only its levels passed. The figures are HSE06's, mostly for Si, Ge and GaN, and no gate oxide or silicon nitride was checked.", "levels": "Passed in HSE06 and DD-r²SCAN, and missed in the other two. 55 of 57 were found, and missed by 0.13 eV on average (10% of the gap), and by up to 0.67. DD-r²SCAN's missed by 0.13, HISS's by 0.18 and r²SCAN's by 0.28. Differences within a host missed by 0.14 eV, which is 90% of their mean size, though those over 0.2 eV had the right sign in 93% of pairs. The only three in oxides (Ga₂O₃ and ZnO) were all about 0.4 eV too shallow (34 to 71% of their depth). HSE06's gaps of GaN and AlN are 8% too narrow, and the other hybrids' 5 to 16% too wide. Oxides' gaps may be further off.", "relaxation_energies": "Missed. 20 were too large by 0.17 eV on average (53% of the measured mean), as an offset and not a factor, and the other hybrids' were larger still. In GaN about 0.07 eV of that comes from how the measured ones are defined. Changes within a host were good to 28%, and those over 0.1 eV had the right sign in 96% of pairs. Ten phonon energies were 37% too low, largely as they leave out the ions beyond the cell.", "light": "Missed. All 16 energies were too low, by 0.45 eV on average (17%; DD-r²SCAN's missed by 12% and HISS's by 11%) and by up to 1.3 in ZnO, though changes over 0.2 eV within a host all had the right sign. Ten widths in GaN were within 11% on average, but their order was unreliable.", "cross_sections": "Missed badly. 30 of 44 got a value. The 16 that release under three times their relaxation energy were off by a median factor of 10, and by up to 10⁵. The other 14 were off by a median factor of about 6,000, and by up to 10¹⁰ or more, nearly all too low, as were all 7 at attractive centres.", "barriers": "Missed. The cross-sections' own had a value for only 11, which missed by 0.02 eV on average, or as much as their size. Of the 16 classical barriers on the curves, 8 were under 0.1 eV, and the rest were 0.12 to 2.3 eV. So a high barrier or a small cross-section here doesn't show that the real capture is slow."}, "known_error": "A random sample, of 69 levels of 25 defects, was repeated in HSE06 in a cell about twice as large, at one k-point. In gaps over 2 eV the levels moved by 0.3% of the gap on average, the relaxation energies by 1.5% of their mean and the barriers by 5% of theirs. In narrower gaps those were 1.3%, 7% and 27%, the last mostly in a few cases. Cross-sections typically moved under twofold, but at worst by over 10⁵ (in Ge). By the later, fuller set of those repeats, about one in nine distances between the minima, and one in seven Huang–Rhys factors, moved by 10% or more. Searching 26 crossings in all coordinates changed their barriers by about 20% of their mean, and lowered 5 by over 0.1 eV. In a small cell, VASP's HSE06 repeated 172 sums of the two relaxation energies to 0.3% of their mean in the wider gaps, and to 0.5% in the narrower. In one more it ended in another electronic state, and was 55% higher. A barrier that rests on an extended curve is rough. Searching 61 defects again, with three times the random moves, found a lower state at 7 of their 183 stable charges (4%).", "definitions": "Q is the mass-weighted distance along the straight line from the higher charge's minimum (x = 0) to the lower's (x = 1). A charge's relaxation energy is its energy at the other's structure above its own minimum. Its phonon energy is from the cell's curvature along Q about that minimum, and its Huang–Rhys factor counts the phonons in its relaxation. A barrier on the curves is the least classical energy at which the two states meet, with the carrier at its band's edge. Tunnelling or a crossing off the line can make a real activation energy far lower, and a repulsive centre's field adds to it. Marcus's is (released − λ)²/4λ, for the mean relaxation energy λ, where the two are within twofold. A capture is inverted if it releases more than the final charge's relaxation energy. Light's energies are vertical ones, between the level and that band's edge. They're given where they lie in the gap and both charges keep the carrier on the defect, and don't show that it glows. A width is at half height, for a Gaussian. It takes one vibration along the line for all those in the cell, and so is narrower than they would give wherever soft and stiff ones both take part. A cross-section is for direct capture by many phonons alone, into one final structure, and is the coefficient over √(3kT/m), with the density-of-states mass. It leaves out capture through excited or hydrogen-like states, other vibrations, Auger capture and light, so a real one can be far larger. The carrier is taken to be in its band, though many oxides trap holes by themselves. A host's atom between the sites, with an empty site beside it, has sometimes just swung aside by about 1 Å, with its bonds whole. A small v is a vacancy.", "notes_with_values_in_HSE06_unless_they_name_another_method": ["In this host HSE06 traps a hole with no defect, about 0.51 eV from its band's edge. So a defect binds one only by as much as its level is deeper than that."], "band_gap_eV": {"HSE06": 3.68, "DD-r²SCAN": 3.97, "HISS": 4.47, "r²SCAN": 2.52}, "level_above_valence_band_eV": {"HSE06": 1.14, "DD-r²SCAN": 1.35, "HISS": 1.79, "r²SCAN": 0.42}, "distance_between_the_minima_u½Å": {"HSE06": 2.32, "DD-r²SCAN": 2.33, "HISS": 2.48, "r²SCAN": 2.02}, "longest_move_of_an_atom_Å": {"HSE06": 0.19, "DD-r²SCAN": 0.19, "HISS": 0.21, "r²SCAN": 0.15}, "part_of_each_relaxation_energy_from_ions_beyond_the_cell_eV": 0.24, "states": [{"charge": -3, "net_spin_μB": 1, "structure_in_HSE06": "A 6-fold site of Ti is empty.", "relaxation_is_a_rough_one_from_an_extended_curve_in": "HSE06, DD-r²SCAN and r²SCAN", "relaxation_energy_eV": {"HSE06": 1.29, "DD-r²SCAN": 1.34, "HISS": 1.66, "r²SCAN": 0.9}, "phonon_energy_meV": {"HSE06": 42, "DD-r²SCAN": 42, "HISS": 44, "r²SCAN": 39}, "Huang_Rhys_factor": {"HSE06": 27.0, "DD-r²SCAN": 28.0, "HISS": 35.0, "r²SCAN": 19.0}}, {"charge": -4, "net_spin_μB": 0, "structure_in_HSE06": "A 6-fold site of Ti is empty.", "relaxation_energy_eV": {"HSE06": 1.65, "DD-r²SCAN": 1.66, "HISS": 1.88, "r²SCAN": 1.29}, "phonon_energy_meV": {"HSE06": 51, "DD-r²SCAN": 51, "HISS": 53, "r²SCAN": 50}, "Huang_Rhys_factor": {"HSE06": 30.0, "DD-r²SCAN": 30.0, "HISS": 34.0, "r²SCAN": 24.0}}], "electron_capture": {"reaction": "v_Ti(-3) + e⁻ → v_Ti(-4)", "centre": "repulsive", "energy_released_eV": {"HSE06": 2.53, "DD-r²SCAN": 2.62, "HISS": 2.67, "r²SCAN": 2.1}, "barrier_on_the_curves_eV": {"HISS": 0.09}, "Marcus's_barrier_eV": {"HSE06": 0.19, "DD-r²SCAN": 0.21, "HISS": 0.12, "r²SCAN": 0.23}, "emitted_light_eV": {"HSE06": 0.88, "DD-r²SCAN": 0.96, "HISS": 0.79, "r²SCAN": 0.81}, "its_width_at_0_K_eV": {"HSE06": 0.69, "DD-r²SCAN": 0.69, "r²SCAN": 0.65}, "absorbed_light_that_frees_the_carrier_eV": {"HISS": 4.34}, "direct_multiphonon_cross_section_at_300_K_cm²": {"HSE06": 1.6e-20, "DD-r²SCAN": 1e-20, "HISS": 2.5e-20, "r²SCAN": 1.9e-20}, "its_range_among_the_hybrids_in_decades": 0.4, "in_HSE06": {"coupling_eV_per_u½Å": 0.0051, "coupling_taken_at": "v_Ti(-3)", "Sommerfeld_factor_at_300_K": 0.026, "coefficient_at_300_K_cm³_per_s": 2e-13, "cross_section_cm²": {"150 K": 2.6e-21, "450 K": 4.6e-20}, "its_activation_energy_near_300_K_eV": 0.07}}, "hole_capture": {"reaction": "v_Ti(-4) + h⁺ → v_Ti(-3)", "centre": "attractive", "energy_released_eV": {"HSE06": 1.14, "DD-r²SCAN": 1.35, "HISS": 1.79, "r²SCAN": 0.42}, "barrier_rests_on_an_extended_curve_in": "HSE06, DD-r²SCAN, HISS and r²SCAN", "barrier_on_the_curves_eV": {"HSE06": 0.01, "DD-r²SCAN": 0.0, "HISS": 0.0, "r²SCAN": 0.07}, "Marcus's_barrier_eV": {"HSE06": 0.02, "DD-r²SCAN": 0.0, "HISS": 0.0, "r²SCAN": 0.1}, "emitted_light_eV": {"HISS": 0.13}, "absorbed_light_that_frees_the_carrier_eV": {"HSE06": 2.79, "DD-r²SCAN": 3.02, "HISS": 3.67, "r²SCAN": 1.71}, "doubts_on_the_cross_section": "A value over 2.9e-14 cm² passes what s-wave scattering allows at 300 K, so it only shows that the capture is very fast.", "direct_multiphonon_cross_section_at_300_K_cm²": {"HSE06": 1.8e-13, "DD-r²SCAN": 2.1e-13, "HISS": 2.1e-13, "r²SCAN": 1.6e-14}, "its_range_among_the_hybrids_in_decades": 0.1, "in_HSE06": {"coupling_eV_per_u½Å": 0.03, "coupling_taken_at": "v_Ti(-3)", "Sommerfeld_factor_at_300_K": 16.0, "coefficient_at_300_K_cm³_per_s": 1.7e-06, "cross_section_cm²": {"150 K": 3.8e-13, "450 K": 1.1e-13}, "its_activation_energy_near_300_K_eV": -0.03}}, "agreement_between_methods": {"the_level_lies": {"in the gap's lower half": "HSE06, DD-r²SCAN, HISS and r²SCAN"}, "the_lower_barrier_on_the_curves_is": {"the hole's": "HSE06, DD-r²SCAN and HISS", "neither, within 0.05 eV or both too high": "r²SCAN"}, "the_electron's_capture_is": {"inverted": "HSE06, DD-r²SCAN, HISS and r²SCAN"}, "the_hole's_capture_is": {"not inverted": "HSE06 and r²SCAN", "inverted": "DD-r²SCAN and HISS"}, "range_of_λ_among_the_hybrids_as_percent_of_its_mean": 19}, "atoms_in_HSE06": {"orbital_that_takes_the_carrier": "By Löwdin's projections at x = 0.5 and one k-point, which can make like atoms differ, it has 64% on O6 (mostly p), 6% on O7 (mostly p), 5% on O8 (mostly p), 5% on O10 (mostly p) and 5% on O9 (mostly p), and 2% on the half of the atoms that is furthest from the defect.", "bonds_and_near_distances_that_change_most_Å_from_-3_to_-4": ["Ti1–O6 1.981 → 1.783", "Ti2–O6 1.984 → 1.790", "Ti1–O11 1.902 → 2.079", "O12–Ti2 1.905 → 2.082", "O5–O6 4.737 → 4.639", "O1–O6 3.509 → 3.430", "O2–O6 3.506 → 3.430", "O13–Ti4 1.913 → 1.981", "Ti3–O14 1.921 → 1.987"], "shortest_distances_between_a_vacancy's_neighbours_Å": ["O–O 2.71 → 2.71 (2.46 in the perfect crystal)", "O–O 2.72 → 2.72 (2.46 in the perfect crystal)", "O–O 2.79 → 2.71 (2.46 in the perfect crystal)", "O–O 2.79 → 2.72 (2.46 in the perfect crystal)", "O–O 2.98 → 2.96 (2.79 in the perfect crystal)", "O–O 2.99 → 2.97 (2.79 in the perfect crystal)"], "columns": "atom | place at x = 0, in Å from the defect's middle | move to x = 1, in Å | moments at x = 0 and 1, in μB | Bader charges likewise", "nearest_atoms": ["O1 | -0.01 1.98 0.47 | 0.00 0.00 0.00 | 0.00 0.00 | -1.06 -1.06", "O2 | 0.00 -1.99 0.47 | 0.00 0.00 0.01 | 0.00 0.00 | -1.06 -1.07", "O3 | -2.01 0.01 -0.49 | 0.02 0.00 0.02 | 0.00 0.00 | -1.05 -1.06", "O4 | 2.02 0.00 -0.49 | -0.03 0.00 0.01 | 0.00 0.00 | -1.05 -1.07", "O5 | 0.00 0.00 2.32 | 0.00 0.00 0.00 | 0.00 0.00 | -1.10 -1.10", "O6 | 0.00 0.00 -2.42 | 0.00 0.00 0.10 | 0.83 0.00 | -0.73 -1.10", "Ti1 | -1.98 0.00 -2.29 | 0.19 0.00 0.01 | 0.00 0.00 | 2.41 2.41", "Ti2 | 1.98 0.00 -2.29 | -0.19 0.00 0.01 | -0.01 0.00 | 2.41 2.41", "O7 | 1.85 1.85 -2.80 | 0.07 0.03 -0.01 | 0.04 0.00 | -1.23 -1.24", "O8 | 1.85 -1.86 -2.79 | 0.07 -0.03 -0.01 | 0.04 0.00 | -1.23 -1.24", "O9 | -1.85 -1.87 -2.80 | -0.07 -0.03 -0.01 | 0.04 0.00 | -1.23 -1.24", "O10 | -1.86 1.86 -2.80 | -0.07 0.03 -0.01 | 0.04 0.00 | -1.23 -1.24", "O11 | -3.86 0.00 -2.04 | 0.01 0.00 0.02 | 0.00 0.00 | -1.23 -1.22", "O12 | 3.87 0.00 -2.04 | -0.01 0.00 0.02 | 0.00 0.00 | -1.23 -1.23", "Ti3 | -5.71 0.01 -2.42 | 0.07 0.00 0.02 | 0.00 0.00 | 2.44 2.43", "Ti4 | 5.73 -0.01 -2.41 | -0.07 0.01 0.01 | 0.00 0.00 | 2.44 2.43", "O13 | 7.60 0.00 -1.99 | 0.00 0.00 0.01 | 0.00 0.00 | -1.24 -1.24", "O14 | -7.59 0.01 -2.00 | 0.00 0.00 0.01 | 0.00 0.00 | -1.24 -1.24"]}, "curves_in_HSE06": {"columns": "x | Q in u½Å | the cell's energy in eV above its own minimum, of v_Ti(-3) | of v_Ti(-4). Brackets mark a point that the curve leaves out, as one charge's electrons are changing their state there or before it, and a dash one that wasn't obtained.", "points": ["-1.44 | -3.35 | 2.629 | (6.797)", "-1.08 | -2.51 | 1.418 | 5.198", "-0.72 | -1.67 | 0.609 | 3.726", "-0.35 | -0.82 | 0.144 | 2.432", "0.00 | 0.00 | 0.000 | 1.403", "0.25 | 0.58 | 0.071 | 0.825", "0.50 | 1.16 | 0.278 | 0.384", "0.75 | 1.74 | 0.595 | 0.101", "1.00 | 2.32 | (0.923) | 0.000", "1.30 | 3.02 | (1.063) | 0.161", "1.57 | 3.65 | – | 0.622", "1.84 | 4.27 | – | 1.423", "2.10 | 4.88 | – | 2.626"]}, "host_crystal": {"primitive_cell_Å": ["-3.7775 0.0000 0.0000", "0.0000 -3.7775 0.0000", "1.8888 1.8888 4.7904"], "supercell_matrix": [[2, -1, 2], [1, -2, -2], [4, 1, 1]], "nearest_image_Å": 12.8, "means_over_directions_in_r²SCAN": {"optical_permittivity": 6.02, "static_permittivity": 47.8, "mean_longitudinal_optical_phonon_meV": 100}, "masses_of_one_band_and_valley_in_HSE06": {"electron": {"density_of_states": 0.86, "harmonic_mean": 0.61}, "hole": {"density_of_states": 1.5, "harmonic_mean": 1.4}}}, "notes_on_the_results": {"notes_with_values_in_HSE06_unless_they_name_another_method": ["v_Ti(-3) is never the lowest charge (a negative U), by at least 0.73 eV: 0 and -4 are equal at 1.88 eV from the valence band's edge."]}, "run_times": ["HSE06 relaxation and search for lower electronic states in our DFT code, 3 runs (161 atoms): 27 to 28 s each on one H100.", "HSE06 in our DFT code: both charges' relaxations, the points of both curves, and the searches for lower electronic states (161 atoms): 247 s on one H100.", "HSE06 relaxation of the perfect supercell, and band edges in the primitive cell, in our DFT code (162 atoms): 15 s on one H100.", "HSE06 electron–phonon couplings with the band edges in our DFT code (161 atoms): 142 s on one H100.", "DD-r²SCAN in our DFT code: both charges' relaxations, the points of both curves, and the searches for lower electronic states (161 atoms): 338 s on one H100.", "DD-r²SCAN relaxation of the perfect supercell, and band edges in the primitive cell, in our DFT code (162 atoms): 18 s on one H100.", "HISS in our DFT code: both charges' relaxations, the points of both curves, and the searches for lower electronic states (161 atoms): 310 s on one H100.", "HISS relaxation of the perfect supercell, and band edges in the primitive cell, in our DFT code (162 atoms): 43 s on one H100.", "r²SCAN in our DFT code: both charges' relaxations, the points of both curves, and the searches for lower electronic states (161 atoms): 927 s on 32 vCPUs (AMD EPYC).", "r²SCAN relaxation of the perfect supercell, and band edges in the primitive cell, in our DFT code (162 atoms): 27 s on 32 vCPUs (AMD EPYC 9755)."]}